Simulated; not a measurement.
{"formula": "LaSc2Ag2", "space_group": "P4/mbm", "property": "electric field gradients and quadrupole couplings", "method": {"name": "r²SCAN", "program": "dft", "known_error": "In our tests on 74 crystals, none a known magnet or with a U, 83 quadrupole couplings lay typically 10% from the measured ones, but small ones can be far off, and in four salts with nearly degenerate d orbitals Fe's Mössbauer splittings were mostly 1.6 to 3 times too large."}, "notes": ["The gradients are for atoms at rest. Vzz is the tensor's principal value of largest size. A coupling is the size of eQVzz/h, for the isotope's tabulated quadrupole moment Q (Stone, IAEA, INDC(NDS)-0833, 2021).", "The gradients are those of the magnetic state, whose order, uneven filling of the orbitals or slight distortion can give a site a gradient or an asymmetry that the structure's symmetry forbids. Where it makes a site's atoms differ, the largest is given. An NQR line leaves out the hyperfine field of that order, which would split it.", "The remaining notes are on the crystal's structure and ground state.", "r²SCAN can give a metal moments that are too large, or that the real one lacks, and can choose the wrong order."], "caution": "Some of these results are doubtful; see the notes after them.", "values": {"sites": {"La": {"Vzz_1e21_V_per_m2": 11.9, "asymmetry": 0.0, "isotope": "139La", "quadrupole_coupling_size_MHz": 59.4, "highest_NQR_line_MHz": 12.7}, "Sc": {"Vzz_1e21_V_per_m2": 2.21, "asymmetry": 0.04, "Vzz_axis": "at right angles to c", "isotope": "45Sc", "quadrupole_coupling_size_MHz": 11.7, "highest_NQR_line_MHz": 2.52}, "Ag": {"Vzz_1e21_V_per_m2": -2.81, "asymmetry": 0.81}}}, "structure": {"cell": {"a": 8.405, "c": 3.22}, "sites": [["La", "2a", 0, 0, 0], ["Sc", "4g", 0.1395, 0.6395, 0], ["Ag", "4h", 0.3463, 0.8463, 0.5]], "relaxed_in": "r²SCAN", "starting_structure": "a calculated one from the Alexandria database"}, "ground_state": {"method": "r²SCAN", "program": "dft", "energy_above_hull_meV_per_atom": 88, "magnetic_order": "ferromagnetic", "kind_of_order_is_decided_in_this_method": false}, "notes_on_the_results": {"notes": ["Among the atoms of Sc, Vzz lies along 2 different directions.", "At La and Ag, a coarser mesh of k-points may change the gradient by up to a quarter, or by 0.04 × 10²¹ V/m² where it is small.", "Where the asymmetry is near 1, Vzz's sign and axis say little.", "The remaining notes are on the crystal's structure and ground state.", "The magnetic order is undecided, since the lowest states are too close to rank with confidence."]}, "run_times": {"this_property": ["r²SCAN single point with electric field gradients, 2 runs (10 atoms, spin-polarised): 32 s (832 k-points) and 62 s (1,666 k-points) on 16 vCPUs (AMD EPYC)."]}}